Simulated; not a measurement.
{"formula": "LaY2Zr", "space_group": "R3m", "property": "electric field gradients and quadrupole couplings", "method": {"name": "r²SCAN", "program": "dft", "known_error": "These runs use the DFT code's usual PAW data, as the ground state did."}, "notes": ["The gradients are for atoms at rest. Vzz is the tensor's principal value of largest size. A coupling is the size of eQVzz/h, for the isotope's tabulated quadrupole moment Q (Stone, IAEA, INDC(NDS)-0833, 2021). A site's number counts its element's sites in the structure's order.", "The gradients are those of the magnetic state, whose order, uneven filling of the orbitals or slight distortion can give a site a gradient or an asymmetry that the structure's symmetry forbids. Where it makes a site's atoms differ, the largest is given. An NQR line leaves out the hyperfine field of that order, which would split it."], "caution": "Some of these results are doubtful; see the notes after them.", "structure": {"cell": {"a": 3.543, "c": 34.44}, "sites": [["La", "3a", 0, 0, 0], ["Y", "3a", 0, 0, 0.4222], ["Y", "3a", 0, 0, 0.5744], ["Zr", "3a", 0, 0, 0.1647]], "relaxed_in": "r²SCAN", "starting_structure": "a calculated one from the Alexandria database"}, "values": {"sites": {"La": {"Vzz_1e21_V_per_m2": -10.9, "asymmetry": 0.0, "Vzz_axis": "along c", "isotope": "139La", "quadrupole_coupling_size_MHz": 54.1, "highest_NQR_line_MHz": 11.6}, "Y1": {"Vzz_1e21_V_per_m2": 1.7, "asymmetry": 0.0}, "Y2": {"Vzz_1e21_V_per_m2": -0.04, "asymmetry": 0.0}, "Zr": {"Vzz_1e21_V_per_m2": 9.53, "asymmetry": 0.0, "isotope": "91Zr", "quadrupole_coupling_size_MHz": 40.6, "highest_NQR_line_MHz": 12.2}}}, "ground_state": {"method": "r²SCAN", "program": "dft", "energy_above_hull_meV_per_atom": 104, "magnetic_order": "ferrimagnetic"}, "notes_on_the_results": {"notes": ["At Y1, Y2 and Zr, a coarser mesh of k-points may change the gradient by up to a quarter, or by 0.04 × 10²¹ V/m² where it is small.", "The remaining notes are on the crystal's structure and ground state.", "DFT often gives a metal weak moments that the real one lacks, so this one's may not be real."]}, "run_times": {"this_property": ["r²SCAN single point with electric field gradients (4 atoms, 8,192 k-points, spin-polarised): 7.2 min on 16 vCPUs (Intel Xeon).", "r²SCAN single point with electric field gradients on a coarser k-mesh as a check (4 atoms, 3,456 k-points, spin-polarised): 6.8 min on 4 vCPUs (Intel Xeon).", "Together these used 2.4 vCPU-hours."]}}